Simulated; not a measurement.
{"fragment": "cyclo[C(CH2CH3)(SiH)CHCHCHCH]", "formula": "SiC7H10", "face": "NiSi(010)", "about": "Part of a network of reactions for the thermal atomic layer deposition of NiSi on itself. The slab was cut from the crystal at rev-vdW-DF2's lattice (a = 5.156, b = 3.364, c = 5.600 Å), and is 6.7 Å thick, with its lowest 40% of atoms held and Ni and Si outermost. In rev-vdW-DF2 its surface energy is 16% above that of the lowest face that was tried, (111), at chemical potentials midway between those of the film's equilibria with its two neighbouring solids. In rev-vdW-DF2's tests of this slab with Cl, CO and an adatom, a finer k-mesh than the energies' moved an energy of adsorption by up to 0.01 eV (0.9%), a wider cell (where the site was the same) by 0.05 eV (3.9%), and more held layers by 0.03 eV (2.3%), where the percentages are of those energies' mean size. Large adsorbates in the wide cell also shift the top atoms sideways, by up to 0.5 Å, which those tests don't cover. ", "method": "Plane-wave PAW DFT. rev-vdW-DF2 made the structures and vibrations, from starts that learned potentials proposed, and r²SCAN+rVV10, optB88-vdW and RPBE are single points on those structures. optB88-vdW is close kin to rev-vdW-DF2, so their agreement shows little, and RPBE has no dispersion, so it binds large fragments too weakly. A star marks what is adsorbed. Each fragment is alone in its cell on a clean face, where a film that grows is crowded and rough. Energies are electronic, with no zero-point energy unless they say so. The slab is Ni40Si40, with its lowest 32 atoms held, in a cell of 1.16 nm² by 25 Å, with a dipole correction. Its k-mesh is 2×2 shifted for structures and 3×3 shifted for energies, which are extrapolated from a Gaussian smearing of 0.2 eV. Each energy had a search for lower electronic states. rev-vdW-DF2's also tested for a magnet, and the other methods have spin only where it found one. Free molecules and solids were relaxed in rev-vdW-DF2 too, in cells and meshes of their own, and each method has one cutoff for them and the slab. Atoms count as bonded within 1.22 times the sum of their covalent radii plus 0.1 Å, and hollows of different stacking aren't told apart. Wavenumbers are with the slab held still, so by the reduced mass the stretch of a bond to one of its atoms is too low, by up to about half where that atom is much the lighter.", "search": "The learned potential PET-MAD relaxed 112 starts, which were made by docking it at random sites. It then tried 96 changes to the lowest. Another learned potential relaxed 144 more starts. DFT relaxed 5 of the proposed structures.", "known_errors": ["Against 9 binding energies of H, O and small molecules on Ru, Rh and Ir, derived from measurements, the mean absolute error was 0.33 eV (29% of the mean size) in rev-vdW-DF2, 0.49 (43%) in r²SCAN+rVV10, 0.33 (29%) in optB88-vdW and 0.29 (25%) in RPBE. In rev-vdW-DF2, all of them were too strong. RPBE's error is mostly that of NH₃ and two alkanes, which it binds too weakly or not at all. In rev-vdW-DF2, 7 differences between them of over 0.2 eV (0.61 on average) were 25% off, and 100% had the right sign. So rev-vdW-DF2 missed our pass mark (0.2 eV and 25%, with differences under 50% off and 85% right in sign). Trends between faces are barely tested. No measured case had a halogen, a precursor or a large ligand, or was on Mo or a compound.", "A random 75 early fragments were searched again, about three times as hard and from another seed. In rev-vdW-DF2 that found a state over 0.1 eV lower (3% of a mean formation energy) in 6 of them, by at most 0.8 eV. The larger ones among them had had about 50 to 65 starts on PET-MAD, where later ones have 112."], "first_starts_that_became_something_else_on_PET-MAD": {"[CH3][CH2][C]12[CH][CH][CH][CH]1[SiH]2*": 13, "cyclo[C(CH2CH3)CH(SiH)CHCHCH]*": 11, "(EtCp)* + SiH*": 3, "[CH3][CH2][C]12[CH][CH][CH]3[CH]1[SiH]32*": 2, "others": 5}, "formation_energy_eV": {"reaction": "7 CH4(g) + SiH4(g) → cyclo[C(CH2CH3)(SiH)CHCHCHCH]* + 11 H2(g)", "rev-vdW-DF2": 4.74, "r²SCAN+rVV10": 5.26, "optB88-vdW": 4.85, "RPBE": 7.34, "range": "2.60 eV, 47% of their mean size (0.52 eV without RPBE)", "signs": "agree"}, "in_rev-vdW-DF2": {"bonded": "Si to 1 Ni and 2 Si; C to 1 Ni (×2); C to 1 Si (×2)", "bonds_to_the_slab_Å": {"Si9–Si(s)": [2.32, 2.67], "Si9–Ni(s)": [2.36], "C11–Ni(s)": [2.3], "C13–Ni(s)": [2.15], "C15–Si(s)": [1.93], "C17–Si(s)": [1.92]}, "own_bonds_Å": {"C1–C5": 1.53, "C5–C8": 1.56, "C8–Si9": 1.97, "Si9–H10": 1.5, "C8–C11": 1.52, "C11–C13": 1.39, "C13–C15": 1.52, "C8–C17": 1.56, "C15–C17": 1.54}, "bader_charge_e": -1.06, "bader_charges_e": {"C1": 0.03, "C5": 0.05, "C8": -0.55, "Si9": 1.35, "C11": -0.1, "C13": -0.14, "C15": -0.58, "C17": -0.61}, "work_function_eV": {"clean": 5.01, "with_it": 4.29}, "d_band_centre_of_the_bonded_atoms_when_clean_eV": -1.77, "largest_move_of_a_slab_atom_Å": 0.41, "poses_and_their_eV_above_it_on_the_structures_mesh": [["Si to 1 Ni and 2 Si; C to 1 Ni (×2); C to 1 Si (×2)", 0.0], ["Si to 1 Ni and 2 Si; C to 1 Si (×2); C to 1 Ni", 0.0], ["Si to 1 Ni and 2 Si; C to 1 Si (×2); C to 1 Ni (×2)", 0.01], ["Si to 2 Ni; C to 1 Si (×2); C to 1 Ni (×2)", 0.13], ["Si to 2 Ni and 1 Si; C to 1 Si (×2)", 0.23]], "structure_Å": "C1 0.00 0.00 4.60; H2 0.31 0.10 5.65; H3 -1.07 -0.24 4.59; H4 0.13 0.98 4.12; C5 0.83 -1.08 3.90; H6 0.62 -2.06 4.37; H7 1.91 -0.88 4.06; C8 0.60 -1.22 2.37; Si9 1.40 0.34 1.48; H10 1.85 1.28 2.56; C11 -0.87 -1.57 2.16; H12 -1.66 -0.89 2.48; C13 -1.03 -2.95 2.10; H14 -1.93 -3.49 2.42; C15 0.28 -3.65 1.83; H16 0.51 -4.49 2.49; C17 1.32 -2.50 1.84; H18 2.20 -2.75 2.45; Si(s) 2.04 -1.89 0.16; Si(s) -0.22 1.11 0.00; Ni(s) 3.23 0.05 0.02; Ni(s) -1.72 -2.31 0.16; Si(s) -0.21 -4.11 0.02"}, "run_times": ["a search for a fragment's poses with the learned potential PET-MAD (98 atoms): 678 s on 16 vCPUs (AMD EPYC).", "relaxations with a learned potential, and not DFT (98 atoms): 23 s on one shared H100.", "rev-vdW-DF2 relaxation of a slab, 6 runs (80 to 98 atoms): 40 to 313 s each on 16 vCPUs (AMD EPYC, Intel Xeon).", "rev-vdW-DF2 single point on a slab, with a search for lower electronic states, 4 runs (80 to 98 atoms): 38 to 545 s each on 16 vCPUs (AMD EPYC, Intel Xeon).", "r²SCAN+rVV10 single point on a slab, with a search for lower electronic states, 2 runs (80 to 98 atoms): 144 to 477 s each on 16 vCPUs (AMD EPYC, Intel Xeon).", "optB88-vdW single point on a slab, with a search for lower electronic states, 2 runs (80 to 98 atoms): 35 to 63 s each on 16 vCPUs (AMD EPYC, Intel Xeon).", "RPBE single point on a slab, with a search for lower electronic states, 2 runs (80 to 98 atoms): 28 to 85 s each on 16 vCPUs (AMD EPYC, Intel Xeon).", "rev-vdW-DF2 force constants of an adsorbate by finite differences in the DFT code, 3 runs (98 atoms): 392 to 1,906 s each on 16 vCPUs (AMD EPYC, Intel Xeon)."]}